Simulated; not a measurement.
{"formula": "VCo2Ni8", "space_group": "C2/m", "property": "plasma frequency and Fermi velocity", "method": {"name": "r²SCAN", "program": "The DFT code and BoltzTraP2 26.3.1", "known_error": "In our tests on 28 metals, its plasma frequencies missed the measured ones by 13% in the median and were mostly too high, most of all in the magnets Fe and FeSn, at 1.7 and 2.6 times the measured."}, "notes": ["BoltzTraP2 interpolated the bands from 1318 irreducible k-points. The sums over the Fermi surface are at 300 K, without spin–orbit coupling. The plasma frequency is Drude's, unscreened. All electrons are taken to have one mean free path λ, which isn't calculated. Correlations that make electrons heavier are left out.", "These are the figures of the magnetic order that is given, and can change much with that order.", "The remaining notes are on the crystal's structure and ground state.", "r²SCAN puts the magnetic metals Cr, Fe and Co too low in energy beside many of their compounds, so one that has been made can seem unstable, most of all where that element is among its competing phases.", "r²SCAN can give a metal moments that are too large, or that the real one lacks, and can choose the wrong order."], "values": {"plasma_frequency_eV": 3.1, "rms_fermi_velocity_1e5_m_per_s": 2.12, "resistivity_times_mean_free_path_1e-16_ohm_m2": 12.7, "lowest_plasma_frequency_eV": 2.61, "highest_plasma_frequency_eV": 3.43, "resistivity_times_mean_free_path_along_best_axis_1e-16_ohm_m2": 9.98, "resistivity_times_mean_free_path_along_worst_axis_1e-16_ohm_m2": 18.5, "spin_polarisation_of_current_percent": 18}, "structure": {"cell": {"a": 12.743, "b": 3.455, "c": 5.522, "beta": 104.47}, "sites": [["V", "2a", 0, 0, 0], ["Co", "4i", 0.2744, 0, 0.371], ["Ni", "4i", 0.0914, 0, 0.4502], ["Ni", "4i", 0.1836, 0, 0.9131], ["Ni", "4i", 0.3645, 0, 0.8191], ["Ni", "4i", 0.4532, 0, 0.2729]], "relaxed_in": "r²SCAN", "starting_structure": "a calculated one from the Alexandria database"}, "ground_state": {"method": "r²SCAN", "program": "dft", "energy_above_hull_meV_per_atom": 38, "magnetic_order": "ferrimagnetic"}, "notes_on_the_results": {"notes": ["The plasma frequency is 3.43 eV along b, 3.19 at 4° from c and 2.61 at 4° from the normal to the bc plane, with a root mean square of 3.10.", "The resistivity times λ is 9.98 × 10⁻¹⁶ Ω m² along b, 12.2 at 7° from c and 18.5 at 7° from the normal to the bc plane, with a harmonic mean of 12.7.", "The mean plasma frequency is 2.38 eV for the majority spin and 1.98 eV for the minority spin, which add in squares. In these sums the two spins have 0.23 and 0.64 states per eV and atom, with root-mean-square velocities of 3.16 and 1.58 × 10⁵ m/s. With one relaxation time, the current's spin polarisation is 18%, in favour of the majority spin."]}, "run_times": {"this_property": ["r²SCAN single point with band energies, 9 runs (11 atoms, 800 k-points, spin-polarised): from 60 s (bands at 241 k-points) to 2.2 min (bands at 320 k-points) on 16 vCPUs (Intel Xeon), summing to 13 min.", "BoltzTraP2, band interpolation and Boltzmann transport, 3 runs (11 atoms, 18 bands): from 5 s (176 irreducible k-points) to 13 s (1,318 irreducible k-points) on 4 vCPUs (AMD EPYC), summing to 24 s.", "Together these used 3.4 vCPU-hours."]}}